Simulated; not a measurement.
{"material": "amorphous Zr₅₄Ti₂₁Fe₁₈Ni₇", "nominal_atomic_percent": {"Fe": 18.0, "Ni": 7.0, "Ti": 21.0, "Zr": 54.0}, "how_its_cells_were_made": "The learned potential PET-OMat-S 1.0 cooled 6 melts of about 100 atoms (starting temperature 1600 to 1800 K) at 12 to 14 K/ps, with its pressure corrected to DFT's, to 45% of their starting temperature, and then to 300 K in a few ps. VASP, in r²SCAN at one k-point, with collinear spin from a ferromagnetic start, then relaxed each glass's atoms and volume at 0 K. So fast a quench leaves more disorder than a real glass has, and the composition may really crystallise or unmix.", "cell": "Number 3 of 5. One cell's values scatter about the glass's.", "atoms_in_the_cell": {"Fe": 18, "Ni": 7, "Ti": 21, "Zr": 54}, "structure": {"method": "A learned potential's quench, relaxed in r²SCAN by VASP.", "cubic_cell_side_angstrom": 12.36, "positions_angstrom": {"Fe": [[7.86, 8.13, 5.85], [3.22, 6.57, 6.97], [5.93, 8.04, 0.73], [2.18, 1.35, 4.03], [5.8, 5.68, 0.64], [9.27, 9.67, 7.18], [0.01, 10.41, 2.05], [2.02, 12.07, 6.58], [5.76, 3.42, 7.83], [11.8, 11.75, 10.22], [3.82, 11.42, 10.68], [0.1, 0.89, 2.74], [12.32, 2.06, 10.86], [1.25, 8.06, 10.9], [6.2, 12.17, 9.58], [11.9, 8.72, 6.73], [8.08, 8.51, 9.16], [1.74, 4.8, 1.01]], "Ni": [[2.75, 2.89, 8.01], [10.08, 0.87, 11.17], [9.25, 2.51, 5.88], [10.77, 5.26, 8.78], [8.34, 10.05, 2.02], [11.09, 7.89, 12.05], [6.21, 0.07, 5.55]], "Ti": [[10.15, 9.66, 4.93], [9.07, 6.41, 10.18], [10.29, 11.46, 2.61], [0.91, 5.74, 3.45], [7.74, 5.59, 5.44], [12.2, 0.19, 0.45], [2.64, 6.99, 4.87], [0.42, 9.89, 12.1], [12.24, 3.32, 0.56], [2.11, 0.4, 11.43], [10.69, 1.24, 4.31], [4.96, 0.39, 12.31], [6.73, 0.97, 7.78], [10.28, 10.77, 12.1], [0.18, 6.47, 6.08], [2.0, 4.44, 6.05], [3.11, 3.74, 3.6], [10.91, 4.22, 6.05], [10.52, 8.72, 1.89], [2.03, 3.45, 10.93], [6.26, 7.22, 10.83]], "Zr": [[5.17, 8.26, 5.47], [3.15, 9.18, 3.1], [0.47, 1.81, 6.13], [6.68, 10.15, 7.48], [10.98, 5.68, 1.47], [2.55, 11.55, 1.7], [3.25, 6.27, 11.47], [9.97, 1.75, 1.3], [11.07, 8.92, 9.64], [0.0, 3.39, 3.54], [8.93, 11.28, 9.41], [0.4, 3.86, 8.57], [6.59, 6.6, 7.94], [0.18, 8.45, 4.01], [9.85, 7.06, 7.3], [9.06, 12.23, 6.24], [3.88, 1.84, 6.05], [2.18, 9.38, 6.53], [4.89, 1.33, 2.88], [8.5, 8.6, 12.08], [6.83, 2.65, 5.4], [1.7, 10.22, 9.51], [0.7, 11.39, 4.48], [4.06, 11.38, 4.8], [7.07, 2.57, 0.91], [10.53, 1.63, 8.49], [2.19, 2.06, 1.43], [9.97, 3.63, 10.91], [9.12, 3.85, 3.37], [10.15, 6.63, 4.23], [7.92, 0.73, 3.27], [1.15, 7.49, 1.18], [8.45, 3.96, 7.97], [4.83, 5.02, 5.73], [4.11, 8.36, 8.92], [12.28, 5.77, 11.11], [3.55, 9.14, 12.17], [1.36, 0.9, 8.89], [11.71, 11.22, 7.45], [5.61, 10.47, 1.85], [1.2, 7.08, 8.62], [6.1, 10.16, 10.83], [7.35, 10.29, 4.42], [6.48, 4.44, 10.43], [4.11, 11.55, 8.01], [3.8, 5.04, 8.79], [7.69, 1.71, 10.41], [7.37, 7.53, 2.89], [4.49, 1.87, 9.81], [8.2, 5.52, 0.59], [7.87, 12.02, 0.3], [6.15, 4.42, 2.96], [4.38, 3.64, 0.41], [4.01, 6.52, 2.23]]}}, "density": {"method": "The volume that VASP's r²SCAN gave after the learned potential's quench.", "known_error": "Against 31 measured amorphous metals it was 3% high on average, and its root-mean-square error in a change was 9%.", "g_per_cm3": 6.46}}